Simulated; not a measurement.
{"formula": "SrS", "space_group": "Fm-3m", "property": "relaxed structure and ground state", "method": {"name": "r²SCAN", "program": "ABINIT 10.8.3", "in_general": "The crystal is relaxed with density functional theory in ABINIT, a plane-wave PAW code, using r²SCAN, a meta-GGA functional, with spin. DFT starts from a learned potential's guess (PET-MAD or PET-OMat) where that lies near the starting structure, and from the starting structure too where the guess goes far. A few collinear magnetic orders are tried wherever a moment survives, and the relaxation keeps the starting symmetry unless such an order lowers it. All this is at 0 K, for perfectly ordered crystals, without zero-point energy, spin–orbit coupling, a Hubbard U or long-range dispersion forces. ABINIT's PAW files are the JTH set, which was made with PBE."}, "values": {"volume_Å3_per_atom": 27.57, "density_g_per_cm3": 3.6, "formation_energy_eV_per_atom": -2.476, "band_gap_eV": 2.93, "least_direct_gap_eV": 3.4, "magnetic_order": "none"}, "structure": {"cell": {"a": 6.042}, "sites": [["Sr", "4a", 0, 0, 0], ["S", "4b", 0.5, 0.5, 0.5]], "relaxed_in": "r²SCAN", "starting_structure": "a measured one from the Crystallography Open Database", "before_relaxation": {"space_group": "Fm-3m", "cell": {"a": 6.019}, "sites": [["Sr", "4a", 0, 0, 0], ["S", "4b", 0.5, 0.5, 0.5]]}}, "measured": ["Measured at an unlisted temperature: a = 6.019 Å (Rutt et al., Chemical Communications, 2006; COD 7101265). The relaxed volume is 1.1% larger."], "notes_on_the_results": {"notes": ["Relaxed SrS: space group Fm-3m, 2 atoms in the primitive cell, 27.57 Å³ per atom, 3.60 g/cm³", "Neighbours: Sr has 6 S at 3.02 Å [SrS₆ octahedron]. S has 6 Sr at 3.02 Å.", "Formation energy: −2.476 eV per atom, from fcc Sr (space group Fm-3m, ferromagnetic in r²SCAN, unlike the real metal; the moments lower it by about 8 meV per atom) and orthorhombic S₈ (space group Fddd).", "Magnetism: no moments survive from a start with parallel spins.", "Band gap (r²SCAN): 2.93 eV, indirect, from Γ to X. The least direct gap is 3.40 eV, at X."]}, "run_times": {"this_calculation": ["ABINIT, r²SCAN single point, 2 runs (2 atoms): 22 s (7×7×7 k-mesh) and 28 s (5×5×5 k-mesh, spin-polarised, light settings) on 16 vCPUs (AMD EPYC).", "The learned potential PET-OMat, finite-difference Hessian to precondition DFT's relaxation (2 atoms): 7 s on 4 vCPUs (AMD EPYC).", "ABINIT, r²SCAN relaxation (2 atoms, 5×5×5 k-mesh, 3 steps): 54 s on 16 vCPUs (AMD EPYC).", "ABINIT, r²SCAN single point with band energies (2 atoms, 6×6×6 k-mesh, bands at 52 k-points): 28 s on 16 vCPUs (AMD EPYC).", "Together these used 36 vCPU-minutes."]}}